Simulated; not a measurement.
{"formula": "TlCrWO6", "space_group": "P312", "property": "refractive index and optical absorption", "method": {"name": "r²SCAN+U by independent particles, moved to HSE06's gap, without excitons, local fields, phonons or spin–orbit coupling", "program": "dft", "known_error": "We have no test on magnets, and in our tests on 54 other crystals with direct gaps over 1.2 eV, it missed the refractive index measured below the gap by 3% on average."}, "notes": ["In a magnet one shift for all transitions is crude, and those within an ion's own shell, which colour many such crystals, are missing. If p, d or f levels of Tl and W form a band edge, spin–orbit coupling mixes them, which can brighten a weak or forbidden transition, though not one that parity forbids, and can shrink the spread between polarisations.", "Spin–orbit coupling, which is left out, narrows the band gap by an estimated 0.07 eV, and may move the onsets by as much.", "The onsets share the error of HSE06's gap. In our tests on 44 magnetic insulators of 3d metals, HSE06 missed the measured gap, mostly an edge of absorption, by 0.7 eV on average, and was usually too wide.", "The remaining notes are on the crystal's structure and ground state.", "In our tests on oxides, the gap in r²SCAN with a U missed measured ones by 0.5 eV on average, and was about as often too wide as too narrow.", "r²SCAN+U can choose the wrong magnetic order, or give one to a crystal that really has none."], "values": {"refractive_index_at_long_wavelengths": 2.37, "electronic_permittivity": 5.62, "refractive_index_at_589_nm": 2.55, "refractive_index_at_589_nm_by_polarisation": {"across c": 2.58, "along c": 2.48}, "birefringence_at_long_wavelengths": 0.08, "birefringence_at_589_nm": 0.096, "abbe_number": null, "onset_of_direct_absorption_at_1_per_μm_eV": 2.26, "onset_above_band_gap_eV": 0.14, "onset_of_direct_absorption_at_10_per_μm_eV": 2.94, "direct_absorption_at_589_nm_per_μm": 0, "efficiency_of_an_ideal_solar_cell_0.5_μm_thick_by_direct_absorption_percent": 15.6}, "structure": {"cell": {"a": 5.12, "c": 4.734}, "sites": [["Tl", "1a", 0, 0, 0], ["Cr", "1d", "1/3", "2/3", 0.5], ["W", "1f", "2/3", "1/3", 0.5], ["O", "6l", 0.3668, 0.0088, 0.7228]], "relaxed_in": "r²SCAN+U (U = 1 eV on Cr and 3 eV on W)", "starting_structure": "a calculated one from the Alexandria database"}, "ground_state": {"method": "r²SCAN+U", "program": "dft", "energy_above_hull_meV_per_atom": 31, "magnetic_order": "antiferromagnetic"}, "notes_on_the_results": {"notes": ["Every transition is moved up by 0.99 eV, which makes the least direct gap 2.18 eV, as in HSE06. The band gap in HSE06 is 2.12 eV, and without phonons nothing is absorbed between the two.", "The transition across r²SCAN+U's least direct gap is weak: its Kane energy 2|p|²/m is 0.08 eV, as a mean over polarisations (0.12 across c and 0.00 along c). That is summed over the 2 transitions within about 0.03 eV of the lowest. The first transition at that point whose mean Kane energy is 1 eV or more lies 3.02 eV higher.", "Some polarisation reaches 1 per μm at 2.23 eV, and at 2.45 eV all of them do, a spread of 0.21 eV. By axis, it is first reached at 2.23 eV across c and 2.45 eV along c.", "Up to 9 eV, the mean ε₂, smoothed by 0.1 eV, has peaks of 2.1 at 3.1 eV, 3.8 at 4.3 eV, 9.0 at 5.5 eV and 4.0 at 8.0 eV.", "The mean index rises by 0.1589 from 656 to 486 nm, for an Abbe number of 9.8, which doesn't count, since the crystal absorbs at or near those wavelengths.", "Sunlight (AM1.5G) offers 12.0 mA/cm² above the band gap of 2.12 eV, of which a film 500 nm thick on a mirror, with no reflection at its front, absorbs 9.3 by direct transitions. With only the radiative loss of a perfect absorber with that gap, a film's efficiency would be 15.6%."]}, "run_times": {"this_property": ["HSE06 single point with band energies (18 atoms, 48 k-points, bands at 4 k-points, spin-polarised): 1.9 min on 16 vCPUs (Intel Xeon).", "r²SCAN+U single point with independent-particle optics (18 atoms, 256 k-points, 147 bands, k·p interpolation between the k-points, spin-polarised): 28 s on 16 vCPUs (AMD EPYC).", "r²SCAN+U single point with independent-particle optics (18 atoms, 256 k-points, 1 k-point for the optics, 43 empty bands, spin-polarised): 22 s on 16 vCPUs (Intel Xeon).", "Together these used 44 vCPU-minutes."]}}